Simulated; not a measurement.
{"formula": "UTe2Cl2", "space_group": "C2/m", "property": "refractive index and optical absorption", "method": {"name": "r²SCAN+rVV10 by independent particles, moved to HSE06's gap, without excitons, local fields, phonons or spin–orbit coupling", "program": "dft", "known_error": "We have no test on magnets, and in our tests on 54 other crystals with direct gaps over 1.2 eV, it missed the refractive index measured below the gap by 3% on average."}, "notes": ["Spin–orbit coupling, which is left out, splits a partly filled f shell, and may change the gap and this spectrum markedly.", "The onsets share the error of HSE06's gap. We have no test on such magnets, and in our tests on four magnetic dioxides of actinides HSE06 missed the measured gap by 0.3 eV on average.", "The remaining notes are on the crystal's structure and ground state.", "A partly filled 5f shell has several states in r²SCAN, and a calculation can end in one that is up to 0.1 eV per atom above the lowest, with another gap and another ranking of the magnetic orders.", "The ground state's moments on uranium are the spins alone, without the orbital moments that spin–orbit coupling brings. The real moments on uranium, and their order, may be quite different, or they may vanish.", "r²SCAN puts the filled 5f levels of uranium too high and the empty ones too low, so the real gap may be much wider than r²SCAN's, as it was by 1.5 to 2 eV in our tests of three dioxides.", "r²SCAN+rVV10 can choose the wrong magnetic order, or give one to a crystal that really has none."], "caution": "Some of these results are doubtful; see the notes after them.", "structure": {"cell": {"a": 7.054, "b": 13.586, "c": 7.265, "beta": 113.97}, "sites": [["U", "4g", 0, 0.1552, 0], ["Te", "4i", 0.1369, 0, 0.3592], ["Te", "4i", 0.3686, 0, 0.1384], ["Cl", "8j", 0.2086, 0.2171, 0.7617]], "relaxed_in": "r²SCAN+rVV10", "starting_structure": "a calculated one from the Alexandria database"}, "values": {"refractive_index_at_long_wavelengths": 3.17, "electronic_permittivity": 10.0, "refractive_index_at_589_nm": 2.96, "refractive_index_at_589_nm_by_polarisation": {"at 52° from c": 2.11, "along b": 2.59, "at 28° from a": 3.98}, "birefringence_at_long_wavelengths": 0.893, "birefringence_at_589_nm": 1.867, "abbe_number": null, "onset_of_direct_absorption_at_1_per_μm_eV": 0.84, "onset_above_band_gap_eV": 0.3, "onset_of_direct_absorption_at_10_per_μm_eV": 1.18, "direct_absorption_at_589_nm_per_μm": 22, "efficiency_of_an_ideal_solar_cell_0.5_μm_thick_by_direct_absorption_percent": 13.4}, "ground_state": {"method": "r²SCAN+rVV10", "program": "dft", "energy_above_hull_meV_per_atom": 54, "magnetic_order": "antiferromagnetic"}, "notes_on_the_results": {"notes": ["Every transition is moved up by 0.34 eV, which makes the least direct gap 0.72 eV, as in HSE06. The band gap in HSE06 is 0.54 eV, and without phonons nothing is absorbed between the two.", "The transition across r²SCAN+rVV10's least direct gap is forbidden or nearly so: its Kane energy 2|p|²/m is under 0.01 eV. The first transition at that point whose mean Kane energy is 1 eV or more lies 1.94 eV higher.", "Some polarisation reaches 1 per μm at 0.80 eV, and at 1.07 eV all of them do, a spread of 0.27 eV. The first polarisation lies along b and the last at 56° from c, 90° apart.", "Up to 8 eV, the mean ε₂, smoothed by 0.1 eV, has peaks of 8.6 at 1.3 eV, 5.9 at 2.1 eV and 11 at 2.8 eV.", "Light of 589 nm lies above the direct gap, so the index there is the real part of a complex one, which we haven't tested and which can change fast with the wavelength. The mean index rises by 0.1880 from 656 to 486 nm, for an Abbe number of 10.4, which doesn't count, since the crystal absorbs at or near those wavelengths.", "Sunlight (AM1.5G) offers 65.5 mA/cm² above the band gap of 0.54 eV, of which a film 500 nm thick on a mirror, with no reflection at its front, absorbs 53.7 by direct transitions. With only the radiative loss of a perfect absorber with that gap, a film's efficiency would be 13.4%.", "In a magnet one shift for all transitions is crude, and those within an ion's own shell, which colour many such crystals, are missing. Local fields would lower the index and the absorption most for light polarised perpendicular to its layers. In our tests on four layered semiconductors, that index less the one within the layers was 0.2 to 0.6 too high, so a large birefringence may be half the real one, and a small one many times too small or of the wrong sign. With uranium, spin–orbit coupling could lower the edge by anything from almost nothing to about 1.2 eV, and no value from this spectrum is corrected for that. If p, d or f levels of uranium and Te form a band edge, spin–orbit coupling mixes them, which can brighten a weak or forbidden transition, though not one that parity forbids, and can shrink the spread between polarisations. r²SCAN+rVV10 misplaces the f levels of uranium, so the transitions from or to them are unreliable.", "Where absorption is strong near so narrow a direct gap, a small error in that gap changes the index greatly, even at long wavelengths. So the index, the permittivity and any birefringence may be far off.", "The remaining notes are on the crystal's structure and ground state.", "Against the structure on which the magnetic orders were first compared, the lowest one's relaxation strains the crystal by up to 3.7% and shifts atoms by up to 0.09 Å."]}, "run_times": {"this_property": ["HSE06 single point with band energies, 3 runs (20 atoms, 12 k-points, spin-polarised): from 16 min (bands at 6 k-points) to 27 min (bands at 9 k-points) on 16 vCPUs (Intel Xeon), summing to 62 min.", "HSE06 single point with band energies (20 atoms, 12 k-points, bands at 6 k-points, spin-polarised): 12 min on 32 vCPUs (Intel Xeon).", "PBEsol+U single point, 2 runs (20 atoms, 4 k-points, spin-polarised): 25 to 45 s each on 4 vCPUs (Intel Xeon).", "PBEsol+U search for the lowest filling of the orbitals (20 atoms, 4 k-points, spin-polarised, light settings): 14 min on 4 vCPUs (Intel Xeon).", "r²SCAN+rVV10 single point with independent-particle optics, 2 runs (20 atoms, 192 k-points, spin-polarised): 3.0 min (1 k-point for the optics, 75 empty bands) and 87 min (158 empty bands, k·p interpolation between the k-points) on 16 vCPUs.", "Together these used 48 vCPU-hours."]}}